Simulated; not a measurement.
{"formula": "PbO", "space_group": "P4/nmm", "property": "relaxed structure and ground state", "method": {"name": "PBEsol", "program": "dft", "in_general": "The crystal is relaxed with density functional theory in a plane-wave PAW code, using PBEsol, a GGA functional, with spin. DFT starts from a learned potential's guess (PET-MAD or PET-OMat) where that lies near the starting structure, and from the starting structure too where the guess goes far. A few collinear magnetic orders are tried wherever a moment survives, and the relaxation keeps the starting symmetry unless such an order lowers it. All this is at 0 K, for perfectly ordered crystals, without zero-point energy, spin–orbit coupling, a Hubbard U or long-range dispersion forces.", "caveats": ["Spin–orbit coupling, which is left out, may narrow or close this gap. In our tests on 186 insulators with lead, pooled over methods from PBE and r²SCAN to hybrids and G₀W₀, it took 0.3 eV off the gap in the median, and up to 1.4."]}, "structure": {"origin_choice": 2, "cell": {"a": 3.987, "c": 5.088}, "sites": [["Pb", "2c", 0.25, 0.25, 0.2328], ["O", "2a", 0.75, 0.25, 0]], "relaxed_in": "PBEsol", "starting_structure": "a measured one from the Crystallography Open Database", "before_relaxation": {"space_group": "P4/nmm", "origin_choice": 2, "cell": {"a": 3.974, "c": 5.022}, "sites": [["Pb", "2c", 0.25, 0.25, 0.2356], ["O", "2a", 0.75, 0.25, 0]]}}, "values": {"volume_Å3_per_atom": 20.23, "density_g_per_cm3": 9.16, "formation_energy_eV_per_atom": -1.113, "band_gap_eV": 1.24, "least_direct_gap_eV": 2.21, "magnetic_order": "none"}, "measured": ["Measured at 295 K: a = 3.974 Å and c = 5.022 Å (Boher et al., Journal of Solid State Chemistry, 1985; COD 9012701). The relaxed volume is 2.0% larger. In the measured cell, the relaxed fractional coordinates put every atom within 0.02 Å of its measured place."], "notes_on_the_results": {"notes": ["Relaxed PbO: space group P4/nmm, 4 atoms in the primitive cell, 20.23 Å³ per atom, 9.16 g/cm³", "Neighbours: Pb has 4 O at 2.32 Å [PbO₄, all to one side, with angles of 75 and 119°]. O has 4 Pb at 2.32 Å. The shortest Pb–Pb distance is 3.68 Å.", "The strongest bonds, judged by their lengths, form layers, and the shortest contact between those is Pb–Pb at 3.92 Å.", "Formation energy: −1.113 eV per atom, from fcc Pb (space group Fm-3m) and O₂ molecules.", "Magnetism: no moments survive from a start with parallel spins.", "Band gap (PBEsol): 1.24 eV, indirect, from a point near k = (0.12, 0, 0) to M. The least direct gap is 2.21 eV, at a point near k = (0, 0, 0.13). Spin–orbit coupling, which is left out, may narrow or close this gap. In our tests on 186 insulators with lead, pooled over methods from PBE and r²SCAN to hybrids and G₀W₀, it took 0.3 eV off the gap in the median, and up to 1.4. Here k is in the reciprocal axes of the conventional cell."]}, "run_times": {"this_calculation": ["PBEsol single point (4 atoms, 96 k-points, spin-polarised): 5 s on 4 vCPUs (Intel Xeon).", "PBEsol relaxation, 3 runs (4 atoms): from 5 s (96 k-points, 2 steps) to 12 s (96 k-points, 8 steps) on 4 vCPUs (Intel Xeon), summing to 27 s.", "PBEsol single point with band energies, 2 runs (4 atoms, 96 k-points): 1 s (bands at 16 k-points) and 2 s (bands at 90 k-points) on 4 vCPUs (AMD EPYC).", "Together these used 2.3 vCPU-minutes."]}}